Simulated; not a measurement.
{"formula": "TiS3", "space_group": "P2_1/m", "property": "point defect", "of": {"defect": "S vacancy", "site": ["S", "2e", 0.6227, 0.25, 0.8254]}, "method": {"name": "DD-RSH-CAM supercell at one k-point, with the atoms held where r²SCAN+rVV10 left them after a search in PBEsol, and corrected for its size", "program": "VASP 6.6.1, with our DFT code for the band gap and the permittivities, and pydefect 0.10.1 for the correction", "known_error": "Seven anion vacancies' levels were 0.2 eV from measured ones on average."}, "notes": ["Those differ slightly, which adds to the error of any difference between the runs, and can by itself fail a check.", "VASP then ran DD-RSH-CAM on one of the defect's structures and on the perfect cell, with the atoms held. Those are the states that were stable in r²SCAN or might become so, and the hybrid hasn't tested any other charge. The valence-band top is the perfect cell's highest level, moved by r²SCAN's step from its k-point to the true top, and the gap of 1.2 eV is DD-RSH-CAM's by our DFT code. DD-RSH-CAM's share of exact exchange falls from 100% at short range to 10% at long range, which is the inverse of the crystal's electronic permittivity, and is half way between at 0.4 Å. Where a band edge is made of d levels whose shell isn't full, DD-RSH-CAM's gap can be far too wide: by 1 to 3 eV in the monoxides from MnO to NiO (Liu et al., 2020, J. Phys.: Condens. Matter 32, 015502). In our tests it is 0.7 eV too wide in TiO₂, whose shell is empty, and in LiCoO₂, whose cobalt has no moment, it is 6.5 eV where HSE06 gives 4.2.", "Only the nearest neighbours are listed, so longer bonds may be left out."], "caution": "Some of these results are doubtful; see the notes after them.", "structure": {"cell": {"a": 4.996, "b": 3.403, "c": 8.818, "beta": 97.44}, "sites": [["Ti", "2e", 0.2155, 0.25, 0.3476], ["S", "2e", 0.0293, 0.25, 0.822], ["S", "2e", 0.6227, 0.25, 0.8254], ["S", "2e", 0.7381, 0.25, 0.4498]], "relaxed_in": "r²SCAN+rVV10", "starting_structure": "a measured one from the Crystallography Open Database"}, "values": {"host_band_gap_eV": 1.18, "stable_charges": [0], "transition_levels": []}, "ground_state": {"method": "r²SCAN+rVV10", "program": "our DFT code", "energy_above_hull_meV_per_atom": 0, "magnetic_order": "none"}, "notes_on_the_results": {"notes": ["Charges from +2 to −2 were calculated, in a supercell of 48 atoms whose images lie 9.6 Å apart. There, at one mean-value k-point, away from Γ, VASP relaxed twelve defect structures with PBEsol, and then, with r²SCAN+rVV10, the best at each charge that the defect held. A relaxation stops, often at its first step in the second functional, once it is predicted to gain under 4 meV more in the first or 8 meV in the second, and that gain is counted. One that runs out of steps may have up to 50 meV left. The size correction (after Kumagai and Oba) uses a static permittivity of 7 to 21 by axis, from our DFT code's perturbation theory with r²SCAN. That functional gives this crystal a direct gap of only 0.52 eV, so the permittivity is a rough one, from a coarse k-mesh that avoids the points of high symmetry. Of three sites it is on the one that is lowest at a charge of 0, by 0.00 and 2.21 eV in PBEsol. Its other charges were started only there, and on another site its levels may differ.", "The defect is neutral at every Fermi level, with no level found in the gap. No positive state was found to be stable in the gap. No negative state was found to be stable in the gap.", "Counting from the valence-band top, the study from r²SCAN+rVV10's energies, in HSE06's gap of 1.1 eV, has no level in the gap.", "At a charge of 0, one S atom nearby moves 1.0 Å, to lie between two empty sites, and then has 2 Ti at 2.32 Å.", "The remaining notes are on the crystal's structure and ground state.", "Learned potentials relaxed some other structures of this formula and put them higher, and DFT didn't calculate them, so one may still be lower.", "In r²SCAN+rVV10, a gap as narrow as this crystal's is often half the real one, or less."]}, "run_times": {"this_property": ["Our DFT code, r²SCAN DFPT permittivity and Born charges with their ground state (8 atoms, 288 k-points, 990-point k-mesh for the density and further k-points of its own for the field's response): 2.0 min on 16 vCPUs (Intel Xeon).", "Our DFT code, RPA@r²SCAN dielectric matrix at one q-point with its ground state (8 atoms, 4 k-points, 1,334 empty bands, 150 eV screening cutoff): 36 s on 16 vCPUs (Intel Xeon).", "Our DFT code, DD-RSH-CAM single point (8 atoms, 120 k-points): 43 s on 16 vCPUs (AMD EPYC).", "Our DFT code, DD-RSH-CAM's screened stand-in single point with band energies (8 atoms, 120 k-points, bands at 2 k-points): 59 s on 16 vCPUs (AMD EPYC).", "Our DFT code, r²SCAN single point, 2 runs (8 atoms): 4 s (72 k-points) and 7 s (288 k-points) on 4 vCPUs.", "Our DFT code, r²SCAN single point with band energies, 4 runs (8 atoms, 150 k-points): from 5 s (bands at 4 k-points) to 11 s (bands at 244 k-points) on 4 vCPUs, summing to 31 s.", "Our DFT code, HSE06 single point with band energies (8 atoms, 120 k-points, bands at 2 k-points): 48 s on 16 vCPUs (AMD EPYC).", "Our DFT code, r²SCAN DFPT permittivity and Born charges with their ground state (8 atoms, 70 k-points): 3.3 min on 4 vCPUs (Intel Xeon 6975P-C).", "Our DFT code, r²SCAN DFPT Γ-point phonons with their ground state (8 atoms, 70 k-points): 9.9 min on 4 vCPUs (Intel Xeon 6975P-C).", "pydefect, finite-size charge corrections, 8 runs: 2 to 3 s each on 4 vCPUs, summing to 20 s.", "Its runs, timed or not, include those on the perfect crystal, and the semilocal search for the defect's structures."]}}